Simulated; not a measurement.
{"formula": "MgNb2S4", "space_group": "Pnnm", "property": "vacancy", "of": {"defect": "S vacancy", "site": ["S", "4g", 0.3273, 0.8714, 0], "charge": 0}, "method": {"name": "r²SCAN supercell, relaxed in a fixed cell", "program": "dft", "known_error": "In 25 pure metals the vacancy's energy was 0.3 eV from the measured one on average and up to 1.1 eV off, and five vacancies other than O's in compounds with a gap were 0.2 to 1.1 eV too low; no alloy or metallic compound was checked, and of magnetic compounds only two oxides, whose O vacancies were 0.3 and 0.9 eV too high."}, "notes": ["It is in a supercell of 84 atoms that repeats every 11.6 Å.", "In the compound the chemical potential of S is at most its element's, and wherever it is lower, the vacancy costs less by as much.", "Only the neutral defect was calculated, though in a crystal with a gap a charged one may cost less.", "An element's sites are numbered in the order in which the structure lists them."], "values": {"formation_energy_with_its_atom_put_in_its_element_eV": 3.78, "the_same_with_no_atom_moved_eV": 3.9, "element_as": "orthorhombic S₈ (space group Fddd)", "change_of_net_moment_muB": 0.0}, "structure": {"cell": {"a": 5.802, "b": 12.895, "c": 3.386}, "sites": [["Mg", "2a", 0, 0, 0], ["Nb", "4g", 0.0077, 0.2519, 0], ["S", "4g", 0.3273, 0.8714, 0], ["S", "4g", 0.3261, 0.6275, 0]], "relaxed_in": "r²SCAN", "starting_structure": "a guess, made by putting other elements into another crystal's structure, and relaxing or resizing it with learned potentials"}, "ground_state": {"method": "r²SCAN", "program": "dft", "energy_above_hull_meV_per_atom": 0, "magnetic_order": "none"}, "notes_on_the_results": {"notes": ["Of the sites that DFT relaxed, the cheapest is S1.", "Relaxing moves the nearest atoms: 3 Nb by 0.02 Å inwards; 1 Mg by 0.04 Å inwards.", "The crystal's gap in r²SCAN is 0.62 eV, and the vacancy leaves no level deep in it, and no free electrons or holes. Its filled levels lie in the valence band or near it, so any electrons that it frees lie that low, which doesn't rule out a deep donor.", "A learned potential (PET-OMat) gave DFT its first guesses. It also pushed the atoms around this vacancy to look for other minima, and the lowest that it reached in that way led DFT to a higher form. Also relaxed: S1 from a pushed guess, 0.08 eV higher (its largest move is Mg's 1.93 Å and its shortest new contact is Mg–S at 2.74 Å); S2, 0.24 eV higher (its largest move is S's 0.07 Å).", "The remaining notes are on the crystal's structure and ground state.", "At its size, the gap in r²SCAN is typically 20 to 40% too narrow, by our tests, and can be under half the real one."]}, "run_times": {"this_property": ["The learned potential PET-OMat, relaxations of a supercell with a vacancy (83 atoms, 2 defect positions): 45 s on 16 vCPUs (AMD EPYC).", "r²SCAN relaxation in a fixed cell, 4 runs (8 k-points): from 18 s to 67 s (both of those: 83 atoms, 5 steps) on 16 vCPUs, summing to 3.1 min.", "r²SCAN single point, 10 runs (83 atoms): from 30 s to 2.1 min (both of those: 8 k-points, spin-polarised) on 16 vCPUs, summing to 9.3 min.", "r²SCAN single point, 2 runs (14 atoms): 15 s (48 k-points) and 39 s (216 k-points) on 4 vCPUs (Intel Xeon).", "Together these used 3.6 vCPU-hours.", "Its runs, timed or not, include those on the perfect crystal, but not any shared ones behind its element's energy."]}}